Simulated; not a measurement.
{"formula": "NiPd6Cu", "space_group": "C2/m", "property": "magnetic moments under pressure", "method": {"name": "r²SCAN, from cells of slightly less and more volume with the shape and atoms relaxed, at 0 K", "program": "dft", "known_error": "In our tests of r²SCAN on three strongly magnetic metals, the net moment's fall with pressure was within 12% of the measured one in two of them, but three times too small in YFe₂, and in 29 crystals whose d ln m/d ln V was 1 or more, another meta-GGA found no magnetic order in half, and typically differed by a factor of two in the rest."}, "notes": ["The remaining notes are on the crystal's structure and ground state.", "r²SCAN can give a metal moments that are too large, or that the real one lacks, and can choose the wrong order."], "caution": "Some of these results are doubtful; see the notes after them.", "values": {"log_moment_slope_with_log_volume": 0.36, "hydrostatic_bulk_modulus_GPa": 176}, "structure": {"cell": {"a": 8.596, "b": 3.848, "c": 7.613, "beta": 115.94}, "sites": [["Ni", "2a", 0, 0, 0], ["Pd", "4i", 0.2451, 0, 0.8744], ["Pd", "4i", 0.2505, 0, 0.3753], ["Pd", "4i", 0.4985, 0, 0.753], ["Cu", "2c", 0, 0, 0.5]], "relaxed_in": "r²SCAN", "starting_structure": "a calculated one from the Alexandria database"}, "ground_state": {"method": "r²SCAN", "program": "dft", "energy_above_hull_meV_per_atom": 23, "magnetic_order": "ferromagnetic"}, "notes_on_the_results": {"notes": ["With 2% less and more volume (steps of 0.02 in ln V), and the shape and atoms relaxed, in the same magnetic order, the pressure changes by +3.71 and −3.34 GPa, which is a bulk modulus of 176 GPa. Each 1% of volume changes a by 0.32%, b by 0.34% and c by 0.33%, and the angles too.", "The integral of the spin density's size, which is 0.36 μB per atom, changes by −0.72% when squeezed and by +0.71% when stretched, so d ln m/d ln V is 0.36. The net moment changes by −0.019 and +0.019 μB per formula unit.", "Its elastic constants didn't settle whether the structure is mechanically stable, and these results are for it with its symmetry kept."]}, "run_times": {"this_property": ["r²SCAN relaxation in a fixed cell, 9 runs (8 atoms, 810 k-points, spin-polarised): from 35 s (1 step) to 2.2 min (3 steps) on 16 vCPUs (Intel Xeon), summing to 12 min."]}}